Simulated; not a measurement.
{"material": "amorphous SiO₂/largely crystalline HfO₂ with an oxide layer of 75% Gd and 25% V", "family": "dipole layers between amorphous silica and largely crystalline hafnia", "design": {"dopant": "V", "codopant": "Gd", "share": 75}, "added_cations_1e14_per_cm2": {"Gd": 5.44, "V": 1.81}, "method": "Learned potentials made this structure. NEP89 quenched the two films, and PET-MAD relaxed them, and then, with every mass set to 25 u, melted the middle of the stack at 5000 K, held it at 3200 K for 4.5 ps, cooled it to 1400 K in 9 ps and then to 100 K, and relaxed it. r²SCAN in VASP at 420 eV (PAW, Γ point, dipole correction) then relaxed it for up to 12 steps, towards 0.12 eV/Å. Atoms tagged 0 stayed where the potentials put them, and those tagged 2 moved as one body. A threshold shift is the vacuum step of a blank, which is the same stack with a layer of HfO₂, less this stack's. The learned potential is poor for open 4f shells, so it melted Y in place of Gd, and only the DFT relaxation tells the two apart. There Gd is trivalent, with its 4f electrons held in the core, so their levels are left out of the gap. Our DFT code has no PAW file of Eu, Gd or Yb with 4f in the core, so VASP calculated these cells. The undoped ones are our DFT code's.", "check_against_measurements": "This method missed its check: for six elements, differences between mean shifts were 0.32 V off, where 0.25 was allowed and predicting no change gives 0.44. That supports a large change's direction, and not its size. The other quantities are unchecked. Measured with Gd alone, in other stacks: about −0.35 V from a cap of unknown dose, though +0.11 V without the gate's silicon overlayer (Caraveo-Frescas et al., Applied Physics Letters, 2012). No measured shift was compared for V.", "limits": "There is no silicon channel, gate metal or fixed charge, and the layer was put at the interface by hand. The potentials have no explicit long-range electrostatics. PET-MAD's energies favour large dipoles more than r²SCAN's do, so it probably exaggerates differences between layers. The slab's free faces can set its gap. The melt's height is fixed by an assumed volume for each oxide, which the added thickness mostly repeats.", "note": "This is one small glass. Its step scatters from glass to glass by 0.6 to 1.2 V, depending on the layer, so only the mean of many is a prediction. A state's shares are of its weight inside VASP's PAW spheres, and another division would give other shares.", "zero_of_the_shifts": "The blank only adds HfO₂ to HfO₂, which should shift nothing, yet its vacuum step lies 0.26 ± 0.05 V from that of the stack with no layer, for an unknown cause. So the zero of these shifts is unsure by about that much, and those from the blank were mostly more negative than the measured ones.", "threshold_shift_of_all_cells_V": {"mean": -0.349, "standard_error": 0.066, "cells": 128, "mean_from_the_stack_with_no_layer": -0.084}, "r2SCAN": {"vacuum_step_hafnia_less_silica_eV": -1.901, "slab_gap_eV": 2.318, "highest_filled_state_shares": {"Si": 0.0, "O": 0.98, "Hf": 0.0, "V": 0.0, "Gd": 0.02}, "lowest_empty_state_shares": {"Si": 0.0, "O": 0.17, "Hf": 0.03, "V": 0.79, "Gd": 0.02}, "threshold_shift_V": -0.501, "largest_force_left_eV_per_angstrom": 0.134, "dopants": {"Gd": {"effective_coordination_number": 5.45, "oxygen_bond_angstrom": 2.293, "share_of_its_oxygens_on_Si": 0.3, "share_of_its_oxygens_on_Hf": 0.64}, "V": {"effective_coordination_number": 3.78, "oxygen_bond_angstrom": 1.716, "share_of_its_oxygens_on_Si": 0.0, "share_of_its_oxygens_on_Hf": 0.29}}, "Si_O_Si_bridges": 44, "oxygens_on_one_Si": 8, "O_O_bonds": 0}, "structure_from_the_learned_potentials": {"cell_angstrom": [10.5, 10.5, 30.0], "elements": "Si O O O O O Si Si Si O O Si O O O O Si O Si O O Si Si O O O Si O O Si O O Si Si O Si O Si O O Si Si Si O O O O O Si O O O O O O O O O Si O O O Si O Si O Si O O O Si O Hf Hf Hf O O O O O O O O O O O O Hf Hf Hf O O Hf Hf Hf O Hf Hf O Hf Hf O O O O O Hf O O O Hf Hf O Hf O O O Hf O Hf O O O O O O O O Hf O O O O O O Hf Hf Hf O Hf O O O O O O V O Gd Gd Gd O O O Gd Gd Gd V O O O O O O O O", "tags": "1110001011101001010110000001010001111000110010010101001010110110100101012222112221122111111211222121212111221111211122122111122222122121222111221111111111111111111111", "positions_angstrom": [[10.192, 7.322, 12.389], [8.895, 5.171, 10.123], [4.576, 10.039, 10.203], [1.648, 9.165, 5.855], [3.771, 7.743, 5.477], [7.476, 1.032, 6.118], [1.247, 2.359, 13.025], [8.667, 5.42, 8.531], [7.595, 4.971, 11.11], [1.167, 0.829, 12.495], [6.865, 3.654, 10.582], [5.131, 8.196, 6.264], [0.358, 8.797, 12.196], [7.151, 5.95, 8.411], [3.136, 3.356, 7.42], [6.611, 6.264, 10.901], [9.757, 3.975, 6.508], [7.869, 4.768, 12.688], [4.71, 3.02, 7.392], [2.852, 2.723, 13.266], [1.624, 4.408, 9.581], [0.182, 9.459, 6.471], [2.316, 7.725, 6.173], [6.136, 0.165, 8.14], [9.752, 8.157, 6.133], [8.655, 4.036, 7.697], [6.038, 0.501, 6.58], [2.053, 9.819, 10.471], [9.465, 2.635, 5.703], [1.394, 4.771, 11.17], [4.958, 1.707, 6.454], [1.26, 6.576, 5.754], [10.224, 6.617, 6.318], [3.446, 9.136, 10.895], [0.498, 2.459, 14.411], [5.804, 2.497, 10.346], [6.153, 7.931, 12.674], [5.891, 5.716, 7.422], [1.317, 1.88, 8.722], [0.708, 3.971, 7.226], [6.107, 10.223, 9.719], [3.856, 3.62, 12.377], [0.189, 0.71, 8.88], [9.818, 6.382, 7.89], [8.711, 7.514, 11.736], [0.458, 9.828, 8.046], [9.933, 0.17, 5.755], [6.58, 1.09, 10.464], [9.016, 1.282, 6.471], [0.762, 3.463, 11.9], [6.062, 6.858, 6.248], [10.265, 0.325, 10.388], [9.345, 1.273, 8.092], [4.539, 5.926, 8.314], [3.619, 7.615, 10.173], [2.402, 7.455, 7.783], [10.072, 6.968, 13.981], [9.585, 5.311, 5.58], [0.807, 10.16, 11.456], [2.993, 4.866, 11.674], [4.741, 8.423, 7.834], [3.458, 8.775, 12.435], [9.165, 6.985, 15.359], [5.104, 2.772, 8.936], [7.117, 7.763, 11.425], [5.697, 9.625, 5.757], [1.774, 3.389, 8.291], [0.626, 6.16, 11.613], [5.662, 4.224, 6.822], [4.567, 2.582, 11.386], [3.788, 7.325, 8.59], [6.961, 8.924, 10.242], [4.518, 4.68, 24.083], [8.018, 9.933, 24.102], [6.268, 2.016, 22.987], [8.018, 0.901, 22.709], [2.731, 10.105, 20.574], [6.275, 0.741, 17.046], [6.27, 8.638, 24.471], [4.519, 3.427, 22.499], [8.022, 8.682, 22.516], [2.554, 5.991, 14.133], [4.635, 2.422, 18.724], [6.266, 5.827, 24.516], [6.265, 0.582, 24.523], [1.292, 2.559, 18.76], [6.275, 2.312, 20.836], [9.793, 6.71, 18.819], [4.501, 8.986, 20.412], [6.26, 6.362, 19.265], [6.296, 7.572, 20.892], [4.518, 0.9, 22.701], [7.845, 3.673, 20.4], [1.201, 3.658, 20.402], [4.518, 9.934, 24.098], [1.018, 0.901, 22.702], [1.018, 4.682, 24.089], [6.259, 1.016, 19.09], [4.52, 8.68, 22.515], [6.664, 4.921, 14.258], [8.017, 4.68, 24.087], [8.244, 5.598, 15.325], [2.768, 0.584, 24.519], [6.603, 3.501, 15.636], [6.339, 10.092, 20.592], [2.916, 1.253, 16.955], [2.77, 7.27, 22.996], [9.764, 3.388, 24.462], [9.74, 2.596, 20.616], [2.857, 2.267, 20.788], [4.547, 3.731, 20.333], [1.009, 9.067, 20.403], [9.771, 8.64, 24.472], [8.099, 9.075, 20.455], [0.493, 5.193, 19.353], [0.992, 7.818, 18.841], [8.019, 6.156, 22.703], [9.767, 2.019, 22.991], [2.832, 4.795, 20.586], [9.77, 7.271, 22.997], [2.77, 5.829, 24.516], [4.656, 7.688, 18.88], [4.699, 5.109, 18.831], [9.693, 7.563, 20.796], [0.948, 0.052, 18.799], [2.769, 3.388, 24.454], [1.013, 3.428, 22.505], [9.769, 0.583, 24.523], [2.768, 2.017, 22.985], [8.018, 3.428, 22.502], [4.531, 10.393, 18.916], [9.768, 5.828, 24.517], [1.02, 6.153, 22.703], [8.152, 10.483, 18.741], [1.018, 8.679, 22.515], [9.825, 1.208, 18.983], [1.018, 9.935, 24.098], [6.269, 7.271, 22.995], [6.267, 3.386, 24.456], [2.809, 1.023, 19.019], [6.28, 4.876, 20.736], [9.714, 2.175, 17.183], [4.519, 6.153, 22.698], [2.768, 8.641, 24.469], [3.341, 3.841, 15.835], [5.003, 4.455, 13.137], [2.488, 5.321, 15.645], [7.646, 2.624, 18.725], [2.756, 6.387, 19.065], [4.235, 6.835, 12.714], [7.197, 9.177, 16.977], [7.932, 7.871, 18.804], [8.336, 8.36, 15.442], [2.787, 7.622, 20.874], [4.799, 2.227, 16.484], [8.366, 3.867, 16.959], [1.269, 2.569, 16.372], [4.946, 7.127, 16.356], [5.097, 8.736, 16.15], [8.192, 5.182, 18.945], [9.84, 6.759, 16.838], [3.239, 6.549, 16.77], [9.78, 10.213, 20.671], [5.259, 6.395, 14.811], [0.978, 4.819, 16.171], [6.371, 6.669, 17.15]]}, "structure_after_r2SCAN": {"cell_angstrom": [10.5, 10.5, 30.0], "elements": "Si O O O O O Si Si Si O O Si O O O O Si O Si O O Si Si O O O Si O O Si O O Si Si O Si O Si O O Si Si Si O O O O O Si O O O O O O O O O Si O O O Si O Si O Si O O O Si O Hf Hf Hf O O O O O O O O O O O O Hf Hf Hf O O Hf Hf Hf O Hf Hf O Hf Hf O O O O O Hf O O O Hf Hf O Hf O O O Hf O Hf O O O O O O O O Hf O O O O O O Hf Hf Hf O Hf O O O O O O V O Gd Gd Gd O O O Gd Gd Gd V O O O O O O O O", "tags": "1110001011101001010110000001010001111000110010010101001010110110100101012222112221122111111211222121212111221111211122122111122222122121222111221111111111111111111111", "positions_angstrom": [[10.448, 7.439, 12.338], [8.943, 5.218, 10.115], [4.762, 10.054, 10.249], [1.648, 9.165, 5.855], [3.771, 7.743, 5.477], [7.476, 1.032, 6.118], [1.404, 2.49, 13.054], [8.667, 5.42, 8.531], [7.662, 5.064, 11.116], [1.364, 0.985, 12.452], [6.816, 3.827, 10.563], [5.131, 8.196, 6.264], [0.573, 8.926, 12.17], [7.151, 5.95, 8.411], [3.136, 3.356, 7.42], [6.735, 6.43, 10.999], [9.757, 3.975, 6.508], [8.034, 4.83, 12.661], [4.71, 3.02, 7.392], [2.997, 2.902, 13.381], [1.73, 4.428, 9.573], [0.182, 9.459, 6.471], [2.316, 7.725, 6.173], [6.136, 0.165, 8.14], [9.752, 8.157, 6.133], [8.655, 4.036, 7.697], [6.038, 0.501, 6.58], [2.21, 9.974, 10.435], [9.465, 2.635, 5.703], [1.593, 4.856, 11.153], [4.958, 1.707, 6.454], [1.26, 6.576, 5.754], [10.224, 6.617, 6.318], [3.559, 9.217, 10.874], [0.636, 2.565, 14.43], [5.853, 2.578, 10.338], [6.433, 8.227, 12.668], [5.891, 5.716, 7.422], [1.317, 1.88, 8.722], [0.708, 3.971, 7.226], [6.259, 10.301, 9.718], [4.039, 3.727, 12.444], [0.189, 0.71, 8.88], [9.818, 6.382, 7.89], [8.948, 7.595, 11.702], [0.458, 9.828, 8.046], [9.933, 0.17, 5.755], [6.706, 1.207, 10.417], [9.016, 1.282, 6.471], [0.94, 3.596, 11.936], [6.062, 6.858, 6.248], [10.342, 0.372, 10.415], [9.345, 1.273, 8.092], [4.539, 5.926, 8.314], [3.667, 7.678, 10.168], [2.402, 7.455, 7.783], [10.407, 7.131, 13.94], [9.585, 5.311, 5.58], [0.973, 10.3, 11.441], [3.198, 4.93, 11.65], [4.741, 8.423, 7.834], [3.596, 8.861, 12.412], [9.49, 7.288, 15.297], [5.104, 2.772, 8.936], [7.37, 7.939, 11.423], [5.697, 9.625, 5.757], [1.774, 3.389, 8.291], [0.849, 6.27, 11.553], [5.662, 4.224, 6.822], [4.683, 2.622, 11.464], [3.788, 7.325, 8.59], [7.203, 9.045, 10.195], [4.996, 5.233, 24.022], [8.496, 10.485, 24.04], [6.746, 2.568, 22.926], [8.496, 1.453, 22.648], [3.179, 10.599, 20.519], [6.744, 1.126, 17.046], [6.748, 9.191, 24.41], [4.997, 3.98, 22.437], [8.5, 9.235, 22.455], [2.901, 6.253, 14.052], [5.112, 2.904, 18.659], [6.744, 6.38, 24.455], [6.743, 1.134, 24.462], [1.787, 3.058, 18.717], [6.736, 2.822, 20.794], [10.232, 7.179, 18.784], [4.965, 9.495, 20.362], [6.718, 6.85, 19.233], [6.774, 8.081, 20.842], [4.996, 1.452, 22.64], [8.295, 4.174, 20.368], [1.674, 4.151, 20.349], [4.996, 10.487, 24.037], [1.496, 1.454, 22.641], [1.496, 5.234, 24.028], [6.742, 1.504, 19.06], [4.998, 9.232, 22.454], [6.92, 5.117, 14.26], [8.494, 5.232, 24.026], [8.448, 6.015, 15.176], [3.246, 1.137, 24.458], [7.054, 3.837, 15.71], [6.815, 10.59, 20.548], [3.349, 1.6, 16.959], [3.248, 7.823, 22.935], [10.242, 3.941, 24.401], [10.212, 3.107, 20.595], [3.337, 2.779, 20.753], [5.012, 4.224, 20.267], [1.45, 9.576, 20.34], [10.249, 9.193, 24.411], [8.567, 9.572, 20.405], [0.926, 5.693, 19.353], [1.376, 8.331, 18.75], [8.497, 6.708, 22.642], [10.245, 2.571, 22.93], [3.302, 5.282, 20.514], [10.248, 7.824, 22.936], [3.248, 6.381, 24.455], [5.14, 8.198, 18.83], [5.171, 5.608, 18.781], [10.164, 8.074, 20.746], [1.384, 0.559, 18.794], [3.247, 3.941, 24.393], [1.491, 3.981, 22.444], [10.247, 1.136, 24.462], [3.246, 2.57, 22.924], [8.496, 3.981, 22.44], [4.997, 10.91, 18.921], [10.246, 6.381, 24.456], [1.498, 6.706, 22.641], [8.623, 10.957, 18.729], [1.496, 9.231, 22.454], [10.259, 1.704, 18.983], [1.496, 10.488, 24.036], [6.747, 7.823, 22.934], [6.745, 3.939, 24.395], [3.259, 1.512, 18.999], [6.726, 5.372, 20.687], [10.173, 2.65, 17.213], [4.997, 6.706, 22.637], [3.246, 9.193, 24.408], [3.767, 4.233, 15.832], [5.214, 4.53, 13.214], [2.878, 5.689, 15.616], [8.137, 3.098, 18.714], [3.19, 6.891, 19.013], [4.567, 6.989, 12.608], [7.617, 9.553, 16.915], [8.402, 8.338, 18.762], [8.851, 8.756, 15.394], [3.242, 8.15, 20.817], [5.235, 2.542, 16.404], [8.881, 4.416, 16.94], [1.689, 2.887, 16.283], [5.348, 7.506, 16.28], [5.514, 9.112, 15.971], [8.638, 5.679, 18.97], [10.092, 6.911, 16.796], [3.626, 6.974, 16.7], [10.236, 10.716, 20.655], [5.598, 6.645, 14.778], [1.354, 5.147, 16.113], [6.809, 7.14, 17.102]]}, "run_times": ["melt and quench of 2 cells with the learned potential PET-MAD, 64 runs (166 atoms): 2,123 to 7,068 s each on 4 vCPUs (AMD EPYC, Intel Xeon).", "r²SCAN relaxation in VASP, 128 runs (166 atoms): 1,186 to 7,533 s each on 16 vCPUs (AMD EPYC, Intel Xeon).", "HSE06 single point in VASP, 4 runs (166 atoms): 1,596 to 2,105 s each on 16 vCPUs (AMD EPYC)."]}